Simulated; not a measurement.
{"formula": "YZrRuIr", "space_group": "P4mm", "property": "electric field gradients and quadrupole couplings", "method": {"name": "r²SCAN", "program": "dft", "known_error": "These runs use's own PAW data, which differ from the ground state's."}, "notes": ["The gradients are for atoms at rest. Vzz is the tensor's principal value of largest size. A coupling is the size of eQVzz/h, for the isotope's tabulated quadrupole moment Q (Stone, IAEA, INDC(NDS)-0833, 2021).", "Spin–orbit coupling is left out, which can move the gradients at and beside Ir. In our tests it moved some heavy elements' by next to nothing, and Bi's in Bi₂Se₃ by over half."], "caution": "Some of these results are doubtful; see the notes after them.", "values": {"sites": {"Y": {"Vzz_1e21_V_per_m2": -1.03, "asymmetry": 0.0}, "Zr": {"Vzz_1e21_V_per_m2": 1.86, "asymmetry": 0.0, "isotope": "91Zr", "quadrupole_coupling_size_MHz": 7.92, "highest_NQR_line_MHz": 2.37}, "Ru": {"Vzz_1e21_V_per_m2": 2.72, "asymmetry": 0.0, "isotope": "101Ru", "quadrupole_coupling_size_MHz": 30.2, "highest_NQR_line_MHz": 9.07}, "Ir": {"Vzz_1e21_V_per_m2": -9.43, "asymmetry": 0.0, "Vzz_axis": "along c (towards a neighbouring Ru)", "isotope": "191Ir", "quadrupole_coupling_size_MHz": 186, "highest_NQR_line_MHz": 93.0}}}, "structure": {"cell": {"a": 3.341, "c": 6.704}, "sites": [["Y", "1a", 0, 0, 0], ["Zr", "1a", 0, 0, 0.4963], ["Ru", "1b", 0.5, 0.5, 0.2709], ["Ir", "1b", 0.5, 0.5, 0.7292]], "relaxed_in": "r²SCAN", "starting_structure": "a calculated one from the Alexandria database"}, "ground_state": {"method": "r²SCAN", "program": "dft", "energy_above_hull_meV_per_atom": 41, "magnetic_order": "none"}, "notes_on_the_results": {"notes": ["By Löwdin's projections in the DFT code, Ir's d orbitals hold 8.09 electrons, and dxy + dx²−y² − (dxz + dyz)/2 − dz² is +0.03, with z along the axis of Vzz. These counts move charge from anions to cations, so they compare only between sites with like neighbours, and to about 0.03 electron. A positive imbalance makes Vzz more positive, but uneven p orbitals, which aren't counted, often outweigh it.", "The gradient at Ir is less sure than the known error says.", "At Y, Zr and Ru, a coarser mesh of k-points may change the gradient by up to a quarter, or by 0.04 × 10²¹ V/m² where it is small."]}, "run_times": {"this_property": ["r²SCAN single point with electric field gradients (4 atoms, 13,750 k-points): 3.0 min on 4 vCPUs (Intel Xeon).", "r²SCAN single point with electric field gradients on a coarser k-mesh as a check (4 atoms, 5,202 k-points): 33 s on 4 vCPUs (Intel Xeon).", "r²SCAN single point (4 atoms, 2,744 k-points): 29 s on 4 vCPUs (AMD EPYC).", "Together these used 16 vCPU-minutes."]}}